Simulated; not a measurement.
{"material": "amorphous Sb₄₇Ge₁₈S₃₅", "family": "selector and phase-change alloys", "design": {"base": "Sb", "second": "S", "second_percent": 35, "third": "Ge", "third_percent": 18, "fourth": null, "fourth_percent": 0}, "nominal_atomic_percent": {"Ge": 18.0, "S": 35.0, "Sb": 47.0}, "method": "One cell of this glass, which learned potentials quenched from the melt and DFT then relaxed. One cell's values scatter about the glass's. The melts were cooled under a load, which was chosen to bring six trial glasses near their measured densities. So fast a quench leaves more disorder than a real glass has, and the composition may really crystallise or unmix. VASP then calculated the cells in r²SCAN+rVV10 at one k-point, without spin. A cell counts as relaxed if no force is over 0.15 eV/Å. A learned potential proposes how the ions follow a strain or a field, and directions in which it slides are pinned. That can leave one cell's modulus a fifth too high. The moduli are Voigt's averages, an upper bound. Neighbours are counted within 0.4 Å of the sum of their covalent radii but not across four-membered rings, and their means are over the atoms. The mean bond length averages each kind of bond's median. The formation energy is from the elements' crystals and molecules, whose runs had their own cutoff and k-meshes, with no correction. The electrons' responses are plain r²SCAN's. The spectrum is of independent electrons on a finer mesh, with the empty bands raised by HSE06's shift. Tauc's line is fitted where α is 100,000 to 400,000 per cm. The index is at 1550 nm, from that spectrum alone. The index leaves out the defects' absorption, below the Tauc gap or under 0.25 eV in r²SCAN. A nearly gapless cell's index can be a fifth from the others'.", "check_against_measurements": {"summary": "Against measurements on chalcogenide films and glasses, this method's mean error, and its root-mean-square error in a change, were: density 3% low and 4% (32 cases, and 1 with no value); Young's modulus 14% low and 20% (32 cases); index 7% high and 11% (18 cases); dielectric constant κ 4% high and 24% (8 cases, and 2 with no value); Tauc gap 22% low and 29% (27 cases). Over amorphous materials of all sorts, they were 1% high and 2% for 50 bond lengths, and 1% high and 13% for 53 coordination numbers. Between like materials the Tauc gap did no better than predicting no change. There were too few cases to judge dielectric constant κ. No formation energy or thermal conductivity was compared.", "properties": {"density": {"bar": "met", "least_change_taken_as_resolved": "10%"}, "Young's modulus": {"bar": "missed, with an error in a change of 20%, against a bar of 13% and 44% for predicting no change", "least_change_taken_as_resolved": "22%"}, "refractive index": {"bar": "missed, with an error in a change of 11%, against a bar of 3.5% and 22% for predicting no change", "least_change_taken_as_resolved": "13%"}, "mean bond length": {"bar": "missed, with an error in a change of 2.7% among films, against a bar of 2% and 22% for predicting no change", "least_change_taken_as_resolved": "4%"}, "mean coordination number": {"bar": "missed, with an error in a change of 13% (15% among films), against a bar of 10% and 69% for predicting no change", "least_change_taken_as_resolved": "17%"}}, "failed": {"Tauc gap, between like materials": "an error in a change of 29%, against a bar of 9% and 24% for predicting no change"}}, "atoms_in_the_cell": {"Ge": 18, "S": 36, "Sb": 48}, "density_g_per_cm3": 4.798, "youngs_modulus_gpa": 33.321, "mean_coordination": 2.882, "mean_bond_length_angstrom": 2.605, "formation_energy_ev_per_atom": -0.073, "refractive_index": 4.226, "tauc_gap_ev": 0.711, "bulk_modulus_gpa": 23.902, "shear_modulus_gpa": 13.143, "hse06_gap_between_levels_at_gamma_ev": 0.944, "failures": ["It gave no response to a field. Its Born charges missed their sum rule by over 0.1 e an atom, as a stalled run's can, and it is left out."], "structure_from_the_learned_potential": {"cubic_cell_side_angstrom": 14.239, "positions_angstrom": {"Ge": [[12.37, 8.064, 4.202], [0.9, 8.348, 6.064], [1.416, 3.089, 0.924], [4.343, 4.298, 2.225], [12.822, 8.005, 0.267], [11.649, 0.405, 7.947], [1.545, 9.42, 1.278], [8.639, 8.344, 5.633], [10.553, 10.359, 7.228], [13.606, 7.157, 11.082], [12.304, 5.318, 6.665], [13.842, 0.392, 13.741], [2.689, 5.145, 9.05], [9.754, 3.233, 4.908], [7.826, 13.558, 4.075], [6.74, 4.78, 9.703], [5.26, 6.161, 6.553], [7.773, 4.07, 1.729]], "S": [[1.179, 13.183, 0.323], [5.234, 6.341, 1.89], [6.355, 4.779, 5.141], [11.516, 9.613, 1.13], [3.275, 9.231, 2.707], [8.88, 4.254, 9.207], [8.213, 8.196, 0.293], [13.987, 7.992, 9.051], [3.25, 5.235, 6.815], [1.158, 6.058, 11.877], [8.32, 10.106, 7.11], [13.861, 9.798, 4.665], [2.849, 4.735, 0.556], [10.648, 5.246, 4.909], [10.979, 8.28, 6.243], [0.96, 2.17, 13.163], [2.324, 9.08, 13.416], [13.803, 6.473, 5.181], [11.489, 6.231, 0.276], [6.317, 6.682, 8.433], [0.293, 7.548, 1.616], [0.51, 4.756, 8.722], [11.288, 2.72, 13.421], [2.218, 1.619, 2.358], [9.023, 9.838, 3.608], [8.416, 7.68, 10.991], [11.772, 5.94, 10.879], [9.369, 2.726, 2.727], [5.888, 2.779, 1.591], [13.758, 3.977, 1.66], [13.326, 8.912, 12.516], [9.702, 13.609, 5.386], [13.527, 3.265, 5.924], [5.644, 3.012, 8.752], [4.865, 8.107, 5.53], [6.792, 1.295, 4.932]], "Sb": [[4.054, 14.023, 12.893], [5.444, 13.343, 8.561], [6.65, 9.958, 2.756], [4.274, 13.498, 3.336], [0.734, 2.441, 7.916], [4.713, 10.76, 11.076], [13.14, 13.647, 11.315], [9.817, 8.742, 12.721], [6.307, 13.125, 11.357], [6.013, 11.787, 4.895], [8.532, 4.463, 13.371], [7.455, 1.856, 12.651], [8.001, 14.237, 1.432], [1.492, 9.493, 9.978], [12.028, 1.348, 1.262], [4.415, 11.889, 0.575], [2.247, 12.292, 11.463], [3.561, 2.751, 10.014], [2.819, 3.216, 4.188], [10.578, 13.144, 0.741], [2.805, 7.362, 4.292], [12.995, 4.408, 13.558], [13.08, 14.067, 3.655], [10.324, 13.601, 12.121], [10.292, 7.4, 9.426], [5.298, 10.441, 8.256], [0.888, 14.081, 5.603], [4.749, 9.3, 13.564], [9.406, 2.066, 10.546], [11.746, 1.548, 5.51], [9.935, 7.96, 2.114], [13.27, 12.581, 7.33], [4.324, 1.102, 5.599], [4.769, 3.053, 12.666], [12.759, 1.93, 9.817], [0.198, 11.699, 2.017], [2.549, 13.352, 8.828], [8.977, 0.211, 8.351], [3.083, 7.173, 10.774], [7.206, 6.212, 3.307], [11.455, 10.119, 9.778], [7.972, 2.566, 6.87], [2.11, 11.824, 4.245], [11.551, 11.812, 5.097], [6.086, 5.582, 12.22], [2.49, 10.69, 7.58], [9.137, 11.133, 11.163], [7.245, 11.662, 0.481]]}}, "structure_relaxed_by_dft": {"cubic_cell_side_angstrom": 14.219, "positions_angstrom": {"Ge": [[12.211, 8.193, 4.42], [0.834, 8.332, 6.09], [1.435, 3.037, 0.858], [4.299, 4.3, 2.252], [12.987, 7.988, 0.393], [11.545, 0.596, 7.811], [1.984, 9.315, 0.757], [8.576, 8.389, 5.875], [10.554, 10.493, 7.396], [13.644, 7.139, 11.133], [12.159, 5.463, 6.763], [13.837, 0.392, 13.706], [2.566, 5.121, 8.945], [9.728, 3.264, 5.041], [7.814, 13.502, 4.027], [6.593, 4.779, 9.729], [5.129, 6.144, 6.556], [7.744, 4.058, 1.816]], "S": [[1.231, 13.214, 0.299], [5.15, 6.373, 2.032], [6.31, 4.786, 5.188], [11.588, 9.548, 1.25], [3.283, 9.328, 2.762], [8.717, 4.317, 9.024], [8.323, 8.07, 0.484], [13.994, 8.051, 9.12], [3.196, 5.046, 6.737], [1.201, 5.935, 11.792], [8.305, 10.102, 7.418], [13.751, 9.875, 4.767], [2.843, 4.73, 0.553], [10.364, 5.379, 5.122], [10.947, 8.332, 6.469], [0.988, 2.152, 13.059], [3.292, 7.911, 13.507], [13.636, 6.52, 5.167], [11.591, 6.252, 0.4], [6.041, 6.695, 8.514], [0.594, 7.546, 1.526], [0.376, 4.822, 8.58], [11.277, 2.764, 13.334], [2.278, 1.542, 2.242], [9.041, 9.813, 3.726], [8.397, 7.678, 11.108], [11.775, 5.947, 10.961], [9.337, 2.776, 2.831], [5.862, 2.773, 1.664], [13.79, 3.93, 1.656], [13.488, 8.882, 12.603], [9.65, 13.634, 5.343], [13.351, 3.418, 5.932], [5.512, 2.961, 8.871], [4.691, 8.074, 5.552], [6.775, 1.299, 4.778]], "Sb": [[4.164, 13.992, 12.935], [5.356, 13.464, 8.425], [6.746, 9.865, 2.625], [4.244, 13.388, 3.168], [0.573, 2.486, 7.816], [4.694, 10.789, 10.91], [13.116, 13.61, 11.237], [9.854, 8.712, 12.832], [6.303, 13.126, 11.222], [5.97, 11.681, 4.724], [8.513, 4.507, 13.447], [7.418, 1.94, 12.605], [8.022, 0.032, 1.384], [1.601, 9.449, 10.03], [12.013, 1.367, 1.277], [4.449, 11.619, 0.404], [2.263, 12.435, 11.429], [3.398, 2.752, 10.093], [2.737, 3.125, 4.116], [10.592, 13.121, 0.699], [2.662, 7.402, 4.187], [12.987, 4.431, 13.537], [13.096, 13.649, 3.286], [10.28, 13.616, 12.063], [10.278, 7.453, 9.551], [5.181, 10.564, 8.023], [0.754, 14.156, 5.35], [5.326, 9.156, 13.225], [9.38, 2.27, 10.453], [11.76, 1.603, 5.323], [10.085, 7.88, 2.359], [13.182, 12.728, 7.218], [4.336, 0.979, 5.457], [4.686, 3.064, 12.728], [12.702, 1.96, 9.848], [0.249, 11.565, 1.885], [2.473, 13.52, 8.786], [8.905, 0.266, 8.373], [3.169, 7.058, 10.679], [7.185, 6.216, 3.358], [11.479, 10.128, 9.932], [7.805, 2.511, 6.829], [2.084, 11.748, 4.162], [11.48, 11.808, 5.069], [6.013, 5.586, 12.326], [2.313, 10.758, 7.571], [9.126, 11.102, 11.234], [7.323, 11.667, 0.427]]}}, "run_times": ["melt and quench on a learned NEP in LAMMPS, and an anneal on PET-MAD-S 1.6, 6 runs (98 to 102 atoms): 824 to 1,290 s each on 4 vCPUs (AMD EPYC, Intel Xeon).", "r²SCAN+rVV10 relaxation in VASP, 6 runs (98 to 102 atoms): 638 to 1,960 s each on 16 vCPUs (AMD EPYC).", "r²SCAN response to a field in VASP, with no result, 2 runs: 193 to 10,078 s each on 16 vCPUs (AMD EPYC).", "r²SCAN+rVV10 elastic constants in VASP, 6 runs (98 to 102 atoms): 623 to 1,404 s each on 16 vCPUs (AMD EPYC).", "HSE06 levels in VASP, 4 runs (98 to 102 atoms): 179 to 288 s each on 16 vCPUs (AMD EPYC).", "r²SCAN optical spectrum in VASP, 4 runs (98 to 102 atoms): 581 to 848 s each on 16 vCPUs (AMD EPYC).", "r²SCAN response to a field in VASP, 2 runs (102 atoms): 14,878 to 15,424 s each on 16 vCPUs (AMD EPYC)."]}